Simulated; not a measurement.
{"material": "amorphous Hf₅₈Al₁₇Sc₁₅Mg₁₀ oxide", "family": "amorphous high-κ oxides", "design": {"base": "Hf", "second": "Mg", "second_percent": 10, "third": "Al", "third_percent": 17, "fourth": "Sc", "fourth_percent": 15, "nitrogen": 0}, "nominal_atomic_percent": {"Al": 6.2, "Hf": 21.17, "Mg": 3.65, "O": 63.5, "Sc": 5.47}, "method": "One cell of this glass, which learned potentials quenched from the melt and DFT then relaxed. One cell's values scatter about the glass's. Springs kept the hot anions from pairing. So fast a quench leaves more disorder than a real glass has, and the composition may really crystallise or unmix. VASP then calculated the cells in r²SCAN+rVV10 at one k-point, without spin. A cell counts as relaxed if no force is over 0.15 eV/Å. A learned potential proposes how the ions follow a strain or a field, and directions in which it slides are pinned. That can leave one cell's modulus a fifth too high. The moduli are Voigt's averages, an upper bound. Neighbours are counted within 1.32 times the cation's usual distance to its three nearest anions, and their means are over the cations. The mean bond length averages each kind of bond's median. The formation energy is from the elements' crystals and molecules, whose runs had their own cutoff and k-meshes, with no correction. The electrons' responses are plain r²SCAN's. The spectrum is of independent electrons on a finer mesh, with the empty bands raised by HSE06's shift. Tauc's line is fitted where α is 30,000 to 200,000 per cm, and no gap is given where it ends well below the cells' lowest transitions. The index is at 633 nm, from ε∞ in a finite field, with that spectrum's dispersion.", "check_against_measurements": {"summary": "Against measurements on dense films and bulk glasses of oxides and oxynitrides, this method's mean error, and its root-mean-square error in a change, were: density 1% low and 5% (45 cases); Young's modulus 18% low and 21% (29 cases); index 1% high and 3% (34 cases); dielectric constant κ 3% low and 37% (76 cases); Tauc gap 13% low and 23% (31 cases, and 1 with no value). Over amorphous materials of all sorts, they were 1% high and 2% for 50 bond lengths, and 1% high and 13% for 53 coordination numbers. No formation energy or thermal conductivity was compared.", "properties": {"density": {"bar": "met", "least_change_taken_as_resolved": "12%"}, "Young's modulus": {"bar": "missed, with an error in a change of 21% (23% among films), against a bar of 11% and 64% for predicting no change", "least_change_taken_as_resolved": "26%"}, "refractive index": {"bar": "missed, with an error in a change of 4.1% among films, against a bar of 3.5% and 19% for predicting no change", "least_change_taken_as_resolved": "7%"}, "dielectric constant κ": {"bar": "missed, with an error in a change of 37% (45% among films), against a bar of 15% and 90% for predicting no change", "least_change_taken_as_resolved": "57%"}, "Tauc gap": {"bar": "missed, with an error in a change of 23%, against a bar of 9% and 39% for predicting no change", "least_change_taken_as_resolved": "26%"}, "mean bond length": {"bar": "missed, with an error in a change of 2.7% among films, against a bar of 2% and 22% for predicting no change", "least_change_taken_as_resolved": "4%"}, "mean coordination number": {"bar": "missed, with an error in a change of 13% (15% among films), against a bar of 10% and 69% for predicting no change", "least_change_taken_as_resolved": "17%"}}}, "atoms_in_the_cell": {"Al": 6, "Hf": 22, "Mg": 4, "O": 66, "Sc": 6}, "density_g_per_cm3": 7.033, "youngs_modulus_gpa": 117.081, "mean_coordination": 5.5, "mean_bond_length_angstrom": 2.037, "formation_energy_ev_per_atom": -3.587, "static_dielectric_constant": 13.322, "refractive_index": 1.962, "tauc_gap_ev": 5.833, "bulk_modulus_gpa": 95.254, "shear_modulus_gpa": 45.2, "electronic_dielectric_constant": 3.75, "hse06_gap_between_levels_at_gamma_ev": 5.67, "failures": [], "structure_from_the_learned_potential": {"cubic_cell_side_angstrom": 10.917, "positions_angstrom": {"Al": [[4.505, 3.866, 5.756], [7.538, 3.229, 6.014], [8.964, 4.893, 3.613], [8.044, 10.634, 3.548], [1.382, 7.108, 5.044], [2.21, 4.073, 3.676]], "Hf": [[5.694, 1.815, 10.741], [2.99, 3.581, 8.861], [0.844, 6.194, 8.404], [1.869, 8.753, 0.185], [1.515, 9.434, 3.394], [4.814, 6.827, 7.016], [8.921, 2.602, 9.684], [7.544, 9.138, 0.605], [10.551, 3.425, 1.585], [8.763, 8.763, 8.509], [7.242, 7.387, 4.917], [0.01, 1.505, 4.153], [5.009, 7.743, 10.174], [2.275, 5.605, 0.895], [4.616, 10.218, 1.513], [10.193, 0.037, 0.677], [0.616, 3.405, 6.708], [5.749, 4.968, 2.029], [8.198, 5.567, 0.207], [8.63, 5.751, 7.341], [0.946, 1.094, 8.884], [6.083, 4.48, 8.979]], "Mg": [[7.788, 2.51, 2.24], [5.299, 9.866, 5.045], [2.148, 1.515, 0.913], [1.077, 9.0, 7.684]], "O": [[7.834, 4.611, 2.147], [4.983, 10.837, 6.665], [6.94, 8.472, 9.688], [1.861, 5.059, 9.936], [10.523, 5.163, 6.982], [7.189, 3.623, 10.544], [9.801, 4.313, 10.796], [9.09, 1.986, 0.819], [4.496, 8.409, 8.216], [0.939, 3.29, 4.649], [3.35, 7.11, 0.213], [4.616, 3.567, 10.167], [8.614, 7.341, 1.031], [8.458, 7.632, 6.585], [1.923, 2.334, 10.107], [9.228, 9.528, 10.378], [5.704, 8.477, 1.196], [2.881, 9.245, 1.97], [4.806, 6.038, 8.917], [3.786, 5.383, 2.315], [9.545, 0.006, 4.418], [3.822, 9.515, 10.457], [10.043, 0.905, 9.743], [4.715, 10.816, 3.448], [6.005, 3.177, 5.15], [8.674, 10.197, 1.962], [8.519, 4.512, 5.314], [7.315, 1.448, 9.396], [7.125, 1.184, 3.485], [2.048, 4.762, 7.463], [5.984, 6.187, 3.597], [1.543, 0.283, 4.148], [3.629, 3.209, 4.32], [6.394, 0.035, 0.676], [0.275, 9.344, 1.714], [4.845, 1.025, 9.127], [6.109, 5.953, 0.36], [4.704, 3.668, 7.53], [10.529, 2.874, 8.401], [1.352, 7.954, 9.335], [9.51, 2.97, 3.284], [6.568, 6.034, 6.665], [5.208, 7.948, 5.363], [1.704, 3.767, 1.915], [7.714, 10.129, 7.495], [9.851, 6.932, 8.672], [10.361, 5.25, 2.5], [2.046, 10.566, 8.024], [4.024, 1.161, 1.013], [0.97, 7.012, 1.162], [0.198, 8.02, 4.106], [2.097, 2.274, 7.561], [10.7, 1.549, 6.168], [5.79, 2.923, 1.947], [1.353, 7.322, 6.767], [1.224, 10.755, 10.717], [8.715, 6.697, 3.788], [4.019, 5.572, 5.67], [10.279, 9.819, 7.661], [2.715, 8.229, 4.527], [1.973, 5.758, 4.116], [7.676, 3.793, 7.741], [0.415, 1.452, 1.935], [7.841, 1.557, 6.365], [7.189, 9.318, 4.339], [7.678, 5.83, 9.192]], "Sc": [[10.198, 7.327, 2.396], [6.493, 0.754, 7.661], [3.946, 10.352, 8.35], [3.99, 6.696, 3.995], [9.252, 0.126, 6.422], [5.23, 1.863, 3.612]]}}, "structure_relaxed_by_dft": {"cubic_cell_side_angstrom": 10.918, "positions_angstrom": {"Al": [[4.511, 3.857, 5.745], [7.546, 3.234, 6.0], [8.964, 4.905, 3.604], [8.042, 10.633, 3.555], [1.378, 7.111, 5.048], [2.213, 4.08, 3.668]], "Hf": [[5.696, 1.815, 10.757], [2.994, 3.572, 8.868], [0.848, 6.184, 8.41], [1.875, 8.756, 0.189], [1.523, 9.438, 3.396], [4.807, 6.816, 7.015], [8.929, 2.607, 9.68], [7.55, 9.132, 0.607], [10.55, 3.43, 1.58], [8.752, 8.766, 8.514], [7.234, 7.379, 4.919], [0.007, 1.512, 4.156], [5.013, 7.729, 10.173], [2.269, 5.615, 0.898], [4.62, 10.204, 1.497], [10.185, 0.04, 0.682], [0.625, 3.402, 6.706], [5.749, 4.971, 2.028], [8.199, 5.569, 0.204], [8.632, 5.76, 7.352], [0.943, 1.09, 8.879], [6.093, 4.461, 8.975]], "Mg": [[7.792, 2.518, 2.253], [5.295, 9.862, 5.051], [2.144, 1.482, 0.901], [1.07, 8.994, 7.696]], "O": [[7.831, 4.618, 2.15], [4.978, 10.843, 6.664], [6.942, 8.462, 9.69], [1.868, 5.054, 9.943], [10.528, 5.154, 7.002], [7.202, 3.636, 10.548], [9.802, 4.31, 10.786], [9.085, 1.989, 0.824], [4.492, 8.397, 8.223], [0.949, 3.292, 4.649], [3.356, 7.104, 0.215], [4.621, 3.56, 10.168], [8.62, 7.346, 1.02], [8.446, 7.643, 6.595], [1.925, 2.328, 10.113], [9.22, 9.546, 10.38], [5.711, 8.468, 1.194], [2.893, 9.223, 1.973], [4.825, 6.025, 8.918], [3.785, 5.373, 2.313], [9.542, 0.022, 4.42], [3.826, 9.514, 10.462], [10.042, 0.912, 9.754], [4.722, 10.795, 3.439], [6.013, 3.178, 5.136], [8.678, 10.19, 1.971], [8.523, 4.53, 5.307], [7.299, 1.481, 9.388], [7.125, 1.182, 3.478], [2.058, 4.762, 7.465], [5.983, 6.192, 3.597], [1.545, 0.29, 4.145], [3.632, 3.207, 4.307], [6.401, 0.029, 0.668], [0.281, 9.359, 1.722], [4.834, 1.02, 9.141], [6.111, 5.951, 0.357], [4.713, 3.653, 7.522], [10.531, 2.866, 8.399], [1.367, 7.942, 9.341], [9.513, 2.981, 3.289], [6.572, 6.041, 6.656], [5.203, 7.945, 5.369], [1.692, 3.783, 1.916], [7.705, 10.148, 7.517], [9.851, 6.943, 8.676], [10.351, 5.262, 2.481], [2.044, 10.563, 8.027], [4.027, 1.158, 1.03], [0.969, 7.027, 1.17], [0.199, 8.032, 4.112], [2.097, 2.272, 7.565], [10.7, 1.551, 6.175], [5.795, 2.923, 1.934], [1.357, 7.317, 6.774], [1.223, 10.753, 10.719], [8.714, 6.708, 3.78], [4.028, 5.56, 5.657], [10.277, 9.827, 7.681], [2.715, 8.231, 4.537], [1.967, 5.767, 4.105], [7.686, 3.804, 7.726], [0.409, 1.458, 1.942], [7.84, 1.564, 6.369], [7.191, 9.318, 4.351], [7.677, 5.826, 9.189]], "Sc": [[10.194, 7.35, 2.398], [6.476, 0.775, 7.661], [3.944, 10.346, 8.348], [3.99, 6.702, 3.991], [9.246, 0.129, 6.433], [5.218, 1.843, 3.592]]}}, "run_times": ["melt and quench on the learned potential PET-MAD-S 1.6 (with VASP's single points, to correct its pressure), 6 runs (99 to 104 atoms): 6,159 to 8,494 s each on 4 vCPUs (AMD EPYC).", "r²SCAN+rVV10 relaxation in VASP, 6 runs (99 to 104 atoms): 319 to 864 s each on 16 vCPUs (AMD EPYC, Intel Xeon).", "r²SCAN response to a field in VASP, 4 runs (99 to 104 atoms): 1,810 to 2,814 s each on 16 vCPUs (AMD EPYC).", "r²SCAN+rVV10 force constants in VASP, 4 runs (99 to 104 atoms): 780 to 972 s each on 16 vCPUs (AMD EPYC).", "r²SCAN+rVV10 elastic constants in VASP, with no result: 1,276 s on 16 vCPUs (Intel Xeon).", "HSE06 levels in VASP, 4 runs (99 to 104 atoms): 281 to 339 s each on 16 vCPUs (AMD EPYC, Intel Xeon).", "r²SCAN optical spectrum in VASP, 4 runs (99 to 104 atoms): 673 to 1,054 s each on 16 vCPUs (AMD EPYC, Intel Xeon).", "r²SCAN+rVV10 elastic constants in VASP, 5 runs (99 to 104 atoms): 1,429 to 4,394 s each on 16 vCPUs (AMD EPYC, Intel Xeon)."]}